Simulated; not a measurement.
{"formula": "Cs3BiCl6", "space_group": "C2/c", "property": "band gap", "method": {"name": "HSE06, without phonons or spin–orbit coupling, but for the values that name the coupling", "program": "dft", "known_error": "In our tests on 56 compounds of Tl, Pb or Bi, HSE06 without spin–orbit coupling missed the measured gap by 0.5 eV on average, and was usually too wide."}, "notes": ["The change that spin–orbit coupling makes to the gap is from HSE06 made self-consistent with it.", "HSE06's band edges weren't searched for again with the coupling, so its gap with that may really be narrower.", "In our tests on 16 gaps under 4 eV, HSE06 with the coupling was 0.2 eV narrower than measured on average, and it can be 1 eV narrower in an ionic crystal.", "Coordinates of k are in the reciprocal axes of the conventional cell."], "caution": "The crystal's structure or ground state is in some doubt; see the notes after the results.", "values": {"band_gap_eV": 4.67, "gap_type": "direct", "valence_top_at": "zone-boundary point k = (1, 0, 0)", "conduction_bottom_at": "zone-boundary point k = (1, 0, 0)", "least_direct_gap_eV": 4.67, "band_gap_with_spin_orbit_eV": 3.7, "gap_type_with_spin_orbit": "indirect, but nearly direct", "least_direct_gap_with_spin_orbit_eV": 3.72}, "structure": {"cell": {"a": 27.049, "b": 8.132, "c": 12.932, "beta": 99.4}, "sites": [["Cs", "8f", 0.0504, 0.2429, 0.9309], ["Cs", "8f", 0.1551, 0.1837, 0.6456], ["Cs", "8f", 0.1596, 0.3175, 0.2966], ["Bi", "4c", 0.25, 0.25, 0], ["Bi", "4e", 0, 0.2836, 0.25], ["Cl", "8f", 0.0567, 0.0459, 0.1804], ["Cl", "8f", 0.0587, 0.2734, 0.4393], ["Cl", "8f", 0.0572, 0.4683, 0.6891], ["Cl", "8f", 0.1728, 0.0488, 0.9186], ["Cl", "8f", 0.1746, 0.4539, 0.033], ["Cl", "8f", 0.2498, 0.11, 0.1913]], "relaxed_in": "r²SCAN+rVV10", "starting_structure": "a measured one from the Crystallography Open Database"}, "ground_state": {"method": "r²SCAN+rVV10", "program": "dft", "energy_above_hull_meV_per_atom": 0, "band_gap_eV": 4.12, "band_gap_with_spin_orbit_eV": 3.18, "magnetic_order": "none"}, "notes_on_the_results": {"notes": ["The valence bands are as high at a point near k = (1, 0.3, 0), to within 0.01 eV.", "The remaining notes are on the crystal's structure and ground state.", "The ground state's band edges weren't searched for again with spin–orbit coupling, so its gap with that may be too wide."]}, "run_times": {"this_property": ["HSE06 single point with band energies, 2 runs (40 atoms, 6 k-points): 48 s (bands at 5 k-points) and 48 s (bands at 2 k-points) on 32 vCPUs (AMD EPYC).", "HSE06+SOC single point with band energies (40 atoms, 6 k-points, bands at 2 k-points): 6.7 min on 32 vCPUs (AMD EPYC).", "Together these used 4.4 vCPU-hours."]}}